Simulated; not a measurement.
{"formula": "Nb5Mo4Cu", "space_group": "P4/mmm", "property": "Bader charges", "method": {"name": "r²SCAN, with Bader's analysis of the density", "program": "our DFT code", "known_error": "In our tests on over 100 crystals, our DFT code's and VASP's mean charges of an element differed by 0.01 e in the median, and by about 0.3 e at most, in perchlorates, where our DFT code's match a calculation with all the electrons."}, "notes": ["Sites are numbered by element in the order of the structure's list, and are given only where an element's atoms differ by 0.05 e or more.", "A Bader charge is not an oxidation state: in a salt it's usually smaller, and in an alloy it also counts how the atoms share the space.", "Our own script averages the atoms' charges, and gives any maximum of the density on a bond between two like atoms of a non-metal or metalloid to those atoms.", "Electrons between the atoms, as in an electride, count as an atom's unless the density has a maximum there."], "structure": {"cell": {"a": 3.235, "c": 15.624}, "sites": [["Nb", "1a", 0, 0, 0], ["Nb", "2g", 0, 0, 0.2054], ["Nb", "2g", 0, 0, 0.4055], ["Mo", "2h", 0.5, 0.5, 0.1023], ["Mo", "2h", 0.5, 0.5, 0.3084], ["Cu", "1d", 0.5, 0.5, 0.5]], "relaxed_in": "r²SCAN", "starting_structure": "a calculated one from the Alexandria database"}, "values": {"mean_charges_e": {"Nb": 0.63, "Mo": -0.57, "Cu": -0.86}, "charges_of_unlike_sites_e": {"Nb1": 0.59, "Nb2": 0.59, "Nb3": 0.69}, "mean_basin_volumes_Å3": {"Nb": 15.1, "Mo": 18.2, "Cu": 15.1}}, "ground_state": {"method": "r²SCAN", "program": "our DFT code", "energy_above_hull_meV_per_atom": 50, "magnetic_order": "none"}, "run_times": {"this_property": ["Our DFT code, r²SCAN single point with Bader charges (10 atoms, 512 k-points): 40 s on 4 vCPUs (AMD EPYC)."]}}